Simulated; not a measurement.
{"formula": "Ba2InPuO6", "space_group": "P-1", "property": "effective masses", "method": {"name": "r²SCAN without spin–orbit coupling or phonons, as the bare bands' conductivity masses, averaged over each edge's carriers at 300 K", "program": "The DFT code and BoltzTraP2 26.3.1"}, "notes": ["A carrier's mass is the harmonic mean over directions.", "The distance to the next band is the least at one k-point, among the states within 0.1 eV of the edge.", "A density-of-states mass is that of one band with both spins which would hold as many carriers.", "The moments are held in their order, which a real crystal may have lost at 300 K. Another order, even of nearly the same energy, can halve or double a heavy mass.", "Values are capped at 50 mₑ. A heavier mass is only rough, and the interpolation's noise can make it far too light.", "In reality an actinide's 5f bands are much changed by spin–orbit coupling and by correlation, which are left out, so the figures for any edge that is made of them are only a rough guide.", "Coordinates of k are in the reciprocal axes of the conventional cell.", "The remaining notes are on the crystal's structure and ground state.", "A partly filled 5f shell has several states in r²SCAN, and a calculation can end in one that is up to 0.1 eV per atom above the lowest, with another gap and another ranking of the magnetic orders. An order of the 5f electrons can distort a crystal far more here than it really does: in our tests it strained a cubic one by 3.5%.", "r²SCAN puts the filled 5f levels of plutonium too high and the empty ones too low, so the real gap may be much wider than r²SCAN's, as it was by 1.5 to 2 eV in our tests of three dioxides.", "r²SCAN can choose the wrong magnetic order, or give one to a crystal that really has none."], "caution": "Some of these results are doubtful; see the notes after them.", "structure": {"cell": {"a": 6.023, "b": 6.023, "c": 6.024, "alpha": 60.23, "beta": 60.23, "gamma": 60.51}, "sites": [["Ba", "2i", 0.2475, 0.2513, 0.2501], ["In", "1a", 0, 0, 0], ["Pu", "1h", 0.5, 0.5, 0.5], ["O", "2i", 0.2181, 0.7306, 0.286], ["O", "2i", 0.235, 0.7139, 0.7817], ["O", "2i", 0.3011, 0.2038, 0.7477]], "relaxed_in": "r²SCAN", "starting_structure": "a calculated one from the Alexandria database"}, "values": {"electron_mass_mₑ": "over 50", "electron_masses_by_direction_mₑ": {"at 5° from [1−10]": "over 50", "at 6° from the normal to the ab plane": "over 50", "at 5° from [110]": "over 50"}, "electron_density_of_states_mass_mₑ": 25, "effective_density_of_conduction_states_at_300_K_per_cm3": 3.1e+21, "conduction_bottom_at": "zone-boundary point k = (0, 0.5, 0)", "distance_to_the_next_conduction_band_of_its_spin_eV": 0.15, "distance_to_the_conduction_bottom_of_the_other_spin_eV": 0.48, "hole_mass_mₑ": 3.8, "hole_masses_by_direction_mₑ": {"at 5° from c": 2.9, "at 10° from the normal to the ac plane": 3.2, "at 11° from the normal to the bc plane": 7.7}, "hole_density_of_states_mass_mₑ": 3.3, "effective_density_of_valence_states_at_300_K_per_cm3": 1.5e+20, "valence_top_at": "zone-boundary point k = (0, 0.5, 0)", "distance_to_the_next_valence_band_of_its_spin_eV": 0.05, "distance_to_the_valence_top_of_the_other_spin_eV": 0.95}, "ground_state": {"method": "r²SCAN", "program": "dft", "energy_above_hull_meV_per_atom": 0, "magnetic_order": "ferromagnetic", "kind_of_order_is_decided_in_this_method": false}, "notes_on_the_results": {"notes": ["Electrons, whose edge lies at the zone-boundary point k = (0, 0.5, 0): 50 mₑ at 5° from [1−10], 130 at 6° from the normal to the ab plane and 260 at 5° from [110], with a harmonic mean of 96. Their density-of-states mass, that of one band with both spins which would hold as many carriers as all their valleys do, is 24.7 mₑ. At the edge's own wavevector, the next band of its spin lies 0.16 eV higher. Among the states within 0.1 eV of the edge, that vertical distance falls to about 0.15 eV. The other spin's edge lies about 0.48 eV higher.", "HSE06 puts the conduction bottom at zone-boundary point k = (0.5, 0.5, 0.5), so the electrons' masses may differ from these.", "The gap of these bands, 1.19 eV, is well under HSE06's, 2.71, so their edges may be other states than the real ones, or have other shapes.", "The remaining notes are on the crystal's structure and ground state.", "The crystal's relaxation began in space group I4/m with 10 atoms in the primitive cell, and didn't keep that symmetry.", "The ground state's moments on plutonium are the spins alone, without the orbital moments that spin–orbit coupling brings. The real moments on plutonium, and their order, may be quite different, or they may vanish.", "The magnetic order is undecided, since an order that lay near or below parallel spins in rougher runs has no final run on this structure."], "on_the_method": {"known_error": "We have no test on magnets or on bands as narrow as its electrons' and holes', whose masses depend strongly on the functional, and whose real carriers often hop as small polarons."}}, "run_times": {"this_property": ["r²SCAN single point with band energies, 6 runs (10 atoms, 6×6×6 k-mesh, spin-polarised): from 33 s (bands at 1 k-point) to 2.6 min (bands at 172 k-points) on 16 vCPUs, summing to 9.1 min.", "BoltzTraP2, band interpolation and Boltzmann transport (10 atoms, 6 bands, 700 irreducible k-points): 19 s on 4 vCPUs (AMD EPYC).", "Together these used 2.4 vCPU-hours."]}}